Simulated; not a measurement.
{"formula": "BaSr3Ir", "space_group": "Pmn2_1", "property": "relaxed structure and formation energy", "method": {"name": "r²SCAN+rVV10", "program": "our DFT code", "known_error": "On layered crystals in our tests, it missed measured formation enthalpies by 0.08 eV per atom and volumes by 1.9% on average. Its competing phases and elements may have used any of our builds. Put on one zero, their energies agreed within 0.13 meV per atom in nine of ten, but about one magnetic run in fifty ended in another state."}, "notes": ["A learned potential took the relaxation's first steps, and DFT finished it. No distortion of lower symmetry was looked for, except any that an order of spins or orbitals brings, so the crystal may be unstable against one.", "The values with spin–orbit coupling rest on a further run, with no atom moved. All the others leave it out. In our tests on six compounds, our DFT code and VASP differed by 0.01 eV per atom on average in the coupling's effect on the formation energy.", "The hull is built from a list of measured and predicted phases of these elements, in the same method. Most of those were relaxed by a learned potential and then loosely by DFT, which in a few left the potential's cell as it was.", "In our tests the cohesive energies of 22 transition metals missed by 0.4 eV per atom on average, and a compound carries its elements' errors in proportion.", "The states at the Fermi level are averaged over about 0.1 eV.", "A label such as Sr1 counts that element's sites, in the structure's order.", "The formation energy is relative to bcc Ba, fcc Sr (ferromagnetic in r²SCAN+rVV10, unlike the real metal; the moments lower that metal by about 8 meV per Sr atom) and fcc Ir."], "caution": "Some of these results are doubtful; see the notes after them.", "values": {"formation_energy_eV_per_atom": -0.141, "energy_above_hull_meV_per_atom": 22, "cohesive_energy_eV_per_atom": 3.27, "band_gap_eV": 0.0, "states_at_fermi_level_per_eV_per_atom": 0.65, "unenhanced_sommerfeld_coefficient_mJ_per_K2_per_mol_of_atoms": 1.53, "density_g_per_cm3": 4.36, "volume_Å3_per_atom": 45.16, "magnetic_order": "none", "formation_energy_with_spin_orbit_eV_per_atom": -0.115, "band_gap_with_spin_orbit_eV": 0.0, "states_at_fermi_level_with_spin_orbit_per_eV_per_atom": 0.65, "dimensions_of_bonding": 2, "is_polar": true, "nearest_neighbours_Å": {"Ba–Ir": 2.83, "Sr–Ir": 2.92}, "neighbours": {"Ba": "1 Ir at 2.83 Å", "Sr1": "1 Ir at 2.92 Å", "Sr2": "2 Ir at 3.00 and 3.01 Å (135° apart)", "Ir": "1 Ba at 2.83 Å and 5 Sr (1 at 2.92, 2 at 3.00 and 2 at 3.01 Å)"}, "lowest_mixture_of_other_formulas": [{"formula": "Sr6Ir", "space_group": "Pnma", "share_of_atoms": 0.607, "formation_energy_eV_per_atom": -0.128, "structure_is_from": "Alexandria"}, {"formula": "Ba6Ir", "space_group": "Pnma", "share_of_atoms": 0.233, "formation_energy_eV_per_atom": -0.159, "structure_is_from": "Alexandria"}, {"formula": "SrIr", "space_group": "P6_3/mmc", "share_of_atoms": 0.16, "formation_energy_eV_per_atom": -0.297, "structure_is_by_analogy": true}], "energy_above_that_mixture_meV_per_atom": 22}, "structure": {"cell": {"a": 8.54, "b": 7.46, "c": 7.089}, "sites": [["Ba", "2a", 0, 0.1811, 0], ["Sr", "2a", 0, 0.8094, 0.4705], ["Sr", "4b", 0.25, 0.3442, 0.4821], ["Ir", "2a", 0, 0.4939, 0.2269]], "relaxed_in": "r²SCAN+rVV10", "before_relaxation": {"source": "a calculated one from the Alexandria database", "space_group": "Pmn2_1", "cell": {"a": 8.594, "b": 7.513, "c": 7.1}, "sites": [["Ba", "2a", 0, 0.1748, 0], ["Sr", "2a", 0, 0.8114, 0.4764], ["Sr", "4b", 0.2498, 0.3456, 0.4866], ["Ir", "2a", 0, 0.4985, 0.2347]]}}, "notes_on_the_results": {"notes": ["The strongest bonds, judged by their lengths, form layers, and the shortest contact between those is Ba–Sr at 4.34 Å.", "Another structure of this formula, one from OQMD in space group P2_1, lies 6 meV per atom below the crystal. That structure has a formation energy of −0.147 eV per atom and 45.4 Å³ per atom, and is listed with 10 atoms in its primitive cell. On its own mesh of k-points, that structure's gap is zero in r²SCAN+rVV10.", "No moments survive from a start with parallel spins.", "The Ba–Sr contact of 4.34 Å isn't counted as a bond, but is at most 5% longer than the mean of the bonds in the metals Ba and Sr, so the crystal's bonding may well be three-dimensional after all."]}, "run_times": {"relaxation_and_ground_state": ["The learned potential PET-MAD, first guess at the structure, which DFT may not use (10 atoms): 9 s on 4 vCPUs (AMD EPYC).", "Our DFT code, r²SCAN+rVV10 single point, 2 runs (10 atoms): 27 s (72 k-points, light settings) and 71 s (24 k-points, spin-polarised) on 4 vCPUs (Intel Xeon).", "Our DFT code, r²SCAN+rVV10 single point (10 atoms, 72 k-points, spin-polarised, light settings): 17 s on 16 vCPUs (AMD EPYC).", "Our DFT code, r²SCAN+rVV10 relaxation, 2 runs (10 atoms): 15 s (96 k-points, 5 steps) and 17 s (200 k-points, 2 steps) on 16 vCPUs (AMD EPYC).", "Our DFT code, r²SCAN+rVV10 single point with band energies (10 atoms, 96 k-points, bands at 126 k-points): 24 s on 16 vCPUs (AMD EPYC).", "Our DFT code, r²SCAN+rVV10 single point with density of states (10 atoms, 54 k-points, 432-point k-mesh for the density of states): 19 s on 16 vCPUs (Intel Xeon).", "Our DFT code, r²SCAN+rVV10+SOC single point with density of states (10 atoms, 54 k-points, 432-point k-mesh for the density of states): 76 s on 16 vCPUs (AMD EPYC).", "Together these used 52 vCPU-minutes."]}}